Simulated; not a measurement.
{"formula": "La2AgCuO2Te2", "space_group": "P-4m2", "property": "infrared spectrum", "method": {"name": "r²SCAN, from the harmonic vibrations at Γ and the Born charges", "program": "dft", "known_error": "In our tests of r²SCAN on 200 measured infrared and Raman lines of 41 crystals, half of the frequencies were within 1.6% and nine in ten within 7%, soft ones worst, but no intensity was compared with a measurement."}, "notes": ["By symmetry, the optical modes are 2A1, seen in Raman spectra alone; and 5B2 + 7E, seen in both Raman and infrared spectra.", "Only a few kinds of bond are examined in naming a mode's motion, so it may also stretch others.", "The lines are at their harmonic, transverse frequencies. Stability away from Γ wasn't calculated. Intensities are areas, averaged over directions and for a mole of the formula as it's written. A relative one has the largest as 100, and is null where symmetry forbids the line. Brackets give the direction of the field that is absorbed. Only the main shares of the kinetic energy are given.", "The values leave out spin–orbit coupling.", "The remaining notes are on the crystal's structure and ground state.", "r²SCAN puts Cu's and Ag's filled d levels too high, so such a compound's gap is typically 0.6 to 1.1 eV too narrow, and can close.", "With spin–orbit coupling a gap in r²SCAN is usually too narrow, so it needn't be nearer the real one than the gap without."], "values": {"infrared_active_lines": 12, "strongest_line_cm-1": 273, "its_intensity_km_per_mol": 3076, "total_intensity_km_per_mol": 5787, "highest_polar_longitudinal_frequency_cm-1": 504, "lines": [{"frequency_cm-1": 38, "symmetry": "E (⊥ c)", "relative_intensity": 0, "raman_active": true, "kinetic_energy": "Ag 49%, Te 37%"}, {"frequency_cm-1": 56, "symmetry": "E (⊥ c)", "relative_intensity": 0, "raman_active": true, "kinetic_energy": "Cu 66%, La 22%"}, {"frequency_cm-1": 66, "symmetry": "B2 (∥ c)", "relative_intensity": 1, "raman_active": true, "kinetic_energy": "Cu 81%"}, {"frequency_cm-1": 76, "symmetry": "B2 (∥ c)", "relative_intensity": 2, "raman_active": true, "kinetic_energy": "La 54%, Te 18%, Ag 18%"}, {"frequency_cm-1": 81, "symmetry": "E (⊥ c)", "relative_intensity": 10, "raman_active": true, "kinetic_energy": "Te 51%, Cu 24%, La 21%"}, {"frequency_cm-1": 117, "symmetry": "E (⊥ c)", "relative_intensity": 1, "raman_active": true, "kinetic_energy": "La 76%"}, {"frequency_cm-1": 131, "symmetry": "A1", "relative_intensity": null, "raman_active": true, "kinetic_energy": "Te 94%"}, {"frequency_cm-1": 132, "symmetry": "E (⊥ c)", "relative_intensity": 2, "raman_active": true, "kinetic_energy": "Te 54%, La 23%, Ag 22%"}, {"frequency_cm-1": 135, "symmetry": "B2 (∥ c)", "relative_intensity": 5, "raman_active": true, "kinetic_energy": "Ag 53%, Te 42%"}, {"frequency_cm-1": 178, "symmetry": "A1", "relative_intensity": null, "raman_active": true, "kinetic_energy": "La 94%"}, {"frequency_cm-1": 273, "symmetry": "E (⊥ c)", "relative_intensity": 100, "raman_active": true, "kinetic_energy": "O 91%", "motion": "stretches La–O"}, {"frequency_cm-1": 294, "symmetry": "B2 (∥ c)", "relative_intensity": 0, "raman_active": true, "kinetic_energy": "O 100%", "motion": "stretches La–O"}, {"frequency_cm-1": 390, "symmetry": "E (⊥ c)", "relative_intensity": 0, "raman_active": true, "kinetic_energy": "O 100%", "motion": "stretches La–O"}, {"frequency_cm-1": 407, "symmetry": "B2 (∥ c)", "relative_intensity": 67, "raman_active": true, "kinetic_energy": "O 92%", "motion": "stretches La–O"}]}, "structure": {"cell": {"a": 4.21, "c": 9.703}, "sites": [["Ag", "1a", 0, 0, 0], ["La", "2g", 0, 0.5, 0.3793], ["Cu", "1b", 0.5, 0.5, 0], ["O", "1c", 0.5, 0.5, 0.5], ["O", "1d", 0, 0, 0.5], ["Te", "2g", 0, 0.5, 0.8127]], "relaxed_in": "r²SCAN", "starting_structure": "a calculated one from the Open Quantum Materials Database"}, "ground_state": {"method": "r²SCAN", "program": "dft", "energy_above_hull_meV_per_atom": 29, "magnetic_order": "none"}, "notes_on_the_results": {"notes": ["The Born charges, as means over directions and each element's atoms, are 0.86 for Ag, 4.82 for La, 1.02 for Cu, −3.49 for O and −2.26 for Te."]}, "run_times": {"this_property": ["r²SCAN DFPT Γ-point phonons, permittivity and Born charges with their ground state (8 atoms, 100 k-points, further k-points of its own for the field's response): 43 s on 16 vCPUs (AMD EPYC)."]}}